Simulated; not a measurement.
{"formula": "Sr2ZnSi2O7", "space_group": "P-42_1m", "property": "point defect", "of": {"defect": "F on O's site", "site": ["O", "4e", 0.3603, 0.8603, 0.7432]}, "method": {"name": "r²SCAN supercell at one k-point, searched from several starting structures in PBEsol, corrected for its size, and set against HSE06's band edges", "program": "VASP 6.6.1, with our DFT code for the band edges and the permittivity, and pydefect 0.10.1 for the correction"}, "notes": ["Charges from +1 to −1 were calculated, in a supercell of 48 atoms whose images lie 9.5 Å apart. There, at one mean-value k-point, away from Γ, VASP relaxed twelve defect structures with PBEsol, and then, with r²SCAN, the best at each charge that the defect held. A relaxation stops, often at its first step in the second functional, once it is predicted to gain under 4 meV more in the first or 8 meV in the second, and that gain is counted. One that runs out of steps may have up to 50 meV left. The size correction (after Kumagai and Oba) uses a static permittivity of 6.9 to 8.8 by axis. Of three sites it is on the one that is lowest at a charge of +1, by 0.21 and 1.38 eV in PBEsol. Its other charges were started only there, and on another site its levels may differ.", "The remaining notes are on the crystal's structure and ground state.", "The gap in r²SCAN is typically 20 to 30% too narrow, by our tests."], "caution": "Some of these results are doubtful; see the notes after them.", "structure": {"cell": {"a": 8.002, "c": 5.169}, "sites": [["Sr", "4e", 0.1655, 0.6655, 0.4931], ["Zn", "2a", 0, 0, 0], ["Si", "4e", 0.3613, 0.8613, 0.0529], ["O", "2c", 0, 0.5, 0.8393], ["O", "4e", 0.3603, 0.8603, 0.7432], ["O", "8f", 0.0799, 0.1903, 0.8012]], "relaxed_in": "r²SCAN", "starting_structure": "a calculated one from the Materials Project"}, "values": {"host_band_gap_eV": 5.81, "stable_charges": [1, -1], "transition_levels": [{"charges": "+1/-1", "above_valence_band_eV": 4.89, "below_conduction_band_eV": 0.92}], "formation_energy_with_fermi_level_at_valence_band_top_eV": {"+1": -2.34, "0": 2.98, "-1": 7.43}, "formation_energy_with_fermi_level_in_mid_gap_eV": 0.56, "growth_for_these_energies": {"favours_the_defect": "most", "chemical_potentials_from_elements_at_0_K_eV": {"F": -4.49, "O": -3.54}, "in_equilibrium_with": ["elemental Zn", "solid SrSiO₃ from the Materials Project", "solid SrF₂ from the Materials Project", "solid SiO₂ from the Materials Project"]}, "capture_of_a_carrier": {"charge_before": -1, "captures": "hole", "zero_phonon_line_eV": 4.45, "relaxation_energy_eV": 1.68, "mean_phonon_energy_meV": 62, "huang_rhys_factor": 26.9, "classical_barrier_to_nonradiative_capture_eV": 1.15, "emission_peak_if_radiative_eV": 2.78, "emission_width_at_300_K_eV": 0.83}}, "ground_state": {"method": "r²SCAN", "program": "our DFT code", "energy_above_hull_meV_per_atom": 0, "magnetic_order": "none"}, "notes_on_the_results": {"notes": ["Aligned by the mean electrostatic potential, HSE06's valence-band top lies 0.91 eV below r²SCAN's, and its conduction-band bottom 0.31 eV above r²SCAN's, whose gap is 4.59 eV with the supercell's settings. Unless it is said below, a deep level stays put while those edges move, so its depth changes by that edge's shift.", "The level (+1/−1) takes more than one electron at once (negative U), and there the charge 0 lies 0.43 eV higher.", "At a charge of +1, it has 1 Si at 1.65 Å, where O had 1 Si at 1.60 Å. At a charge of −1, it has 3 Sr at 2.35 to 2.50 Å, 4 O at 2.60 to 2.82 Å and 2 Si at 2.63 to 2.83 Å, where O had 1 Si at 1.60 Å and 1 Sr at 2.56 Å, and lies 0.9 Å off the site.", "At a charge of −1 the defect can capture a hole from the valence-band top, which frees 4.45 eV. The atoms then move, by 4.6 amu^½ Å in mass-weighted distance, and give 1.68 eV to phonons, so the emission peaks at 2.78 eV. Of that relaxation, 0.51 eV is the correction for the cell's size, mostly for the ions' polarisation beyond it. The motion and its forces are only those within the cell. By the forces that set off that motion, the phonons' mean energy is 62 meV, and so the Huang–Rhys factor is 27. That makes the band 0.76 eV wide at half its height in the cold, and 0.83 eV at 300 K. The two states' parabolas cross 1.1 eV up, which is the classical barrier to capture without light. Any error in HSE06's gap passes into these energies. This capture is at the level (0/−1), 4.45 eV above the valence-band top and 1.36 eV below the conduction-band bottom. That isn't among the levels above, since the state at a charge of 0 misses being stable by 0.43 eV where it comes nearest. In that state, with one unpaired electron and 85% of the atoms' spin on one Si, two O and one F, it has 1 Si at 1.88 Å and 3 Sr at 2.61 to 2.78 Å, where O had 1 Si at 1.60 Å and 3 Sr at 2.56 to 2.74 Å, and lies 0.4 Å off the site. Stiff modes rule the phonons' mean energy, so the Huang–Rhys factor is a lower bound. The hole is taken from its band's edge, though by this method it first traps itself in this crystal, by 0.59 eV, which would lower the zero-phonon line by as much. In our tests in GaN, this method's emission peaks were 0.15 to 0.9 eV too low.", "F₂ and O₂ are taken as no richer than at 1000 K and 1 bar, and all else is at 0 K. With the Fermi level less than 2.34 eV above the valence-band top its energy is below zero, so it would form until it had pushed the Fermi level back.", "Only the nearest neighbours are listed, so longer bonds may be left out. HSE06 often makes so wide a gap too narrow, by a few tenths of an eV or, in the widest, by over 2 eV, so levels may lie further from one edge or both than is given, and one just inside the true gap may be missed. The edges' error also passes into the formation energies of charged states, and of those with a shallow or localised carrier."], "on_the_method": {"known_error": "Twenty donors' levels were 0.15 eV from measured ones on average, but the seven deeper than 0.1 eV were 0.4 off and the worst 1.4; formation energies were 0.5 eV off for Schottky and Frenkel pairs, nearly all in halides, and a like calculation of neutral oxygen vacancies was 0.8 eV off."}}, "run_times": {"this_property": ["Our DFT code, r²SCAN single point (24 atoms, 24 k-points): 7 s on 4 vCPUs (AMD EPYC 9R45).", "Our DFT code, HSE06 single point (24 atoms, 16 k-points): 37 s on 16 vCPUs (Intel Xeon).", "Our DFT code, r²SCAN single point with band energies (24 atoms, 54 k-points, bands at 4 k-points): 20 s on 4 vCPUs (Intel Xeon).", "Our DFT code, r²SCAN DFPT Γ-point phonons, permittivity and Born charges with their ground state (24 atoms, 24 k-points, further k-points of its own for the field's response): 2.5 min on 4 vCPUs (Intel Xeon 6975P-C).", "pydefect, finite-size charge corrections, 12 runs: 2 to 3 s each on 4 vCPUs (AMD EPYC), summing to 28 s.", "Its runs, timed or not, include those on the perfect crystal, and any on an element, but not those behind its hull of competing phases."]}}